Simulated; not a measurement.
{"material": "amorphous Si₂₇Te₇₃", "family": "selector and phase-change alloys", "design": {"base": "Te", "second": "Si", "second_percent": 27, "third": null, "third_percent": 0, "fourth": null, "fourth_percent": 0}, "nominal_atomic_percent": {"Si": 27.0, "Te": 73.0}, "method": "One cell of this glass, which learned potentials quenched from the melt and DFT then relaxed. One cell's values scatter about the glass's. The melts were cooled under a load, which was chosen to bring six trial glasses near their measured densities. So fast a quench leaves more disorder than a real glass has, and the composition may really crystallise or unmix. VASP then calculated the cells in r²SCAN+rVV10 at one k-point, without spin. A cell counts as relaxed if no force is over 0.15 eV/Å. A learned potential proposes how the ions follow a strain or a field, and directions in which it slides are pinned. That can leave one cell's modulus a fifth too high. The moduli are Voigt's averages, an upper bound. Neighbours are counted within 0.4 Å of the sum of their covalent radii but not across four-membered rings, and their means are over the atoms. The mean bond length averages each kind of bond's median. The formation energy is from the elements' crystals and molecules, whose runs had their own cutoff and k-meshes, with no correction. The electrons' responses are plain r²SCAN's. The spectrum is of independent electrons on a finer mesh, with the empty bands raised by HSE06's shift. Tauc's line is fitted where α is 100,000 to 400,000 per cm. The index is at 1550 nm, from that spectrum alone. The index leaves out the defects' absorption, below the Tauc gap or under 0.25 eV in r²SCAN. A nearly gapless cell's index can be a fifth from the others'.", "check_against_measurements": {"summary": "Against measurements on chalcogenide films and glasses, this method's mean error, and its root-mean-square error in a change, were: density 3% low and 4% (32 cases, and 1 with no value); Young's modulus 14% low and 20% (32 cases); index 7% high and 11% (18 cases); dielectric constant κ 4% high and 24% (8 cases, and 2 with no value); Tauc gap 22% low and 29% (27 cases). Over amorphous materials of all sorts, they were 1% high and 2% for 50 bond lengths, and 1% high and 13% for 53 coordination numbers. Between like materials the Tauc gap did no better than predicting no change. There were too few cases to judge dielectric constant κ. No formation energy or thermal conductivity was compared.", "properties": {"density": {"bar": "met", "least_change_taken_as_resolved": "10%"}, "Young's modulus": {"bar": "missed, with an error in a change of 20%, against a bar of 13% and 44% for predicting no change", "least_change_taken_as_resolved": "22%"}, "refractive index": {"bar": "missed, with an error in a change of 11%, against a bar of 3.5% and 22% for predicting no change", "least_change_taken_as_resolved": "13%"}, "mean bond length": {"bar": "missed, with an error in a change of 2.7% among films, against a bar of 2% and 22% for predicting no change", "least_change_taken_as_resolved": "4%"}, "mean coordination number": {"bar": "missed, with an error in a change of 13% (15% among films), against a bar of 10% and 69% for predicting no change", "least_change_taken_as_resolved": "17%"}}, "failed": {"Tauc gap, between like materials": "an error in a change of 29%, against a bar of 9% and 24% for predicting no change"}}, "atoms_in_the_cell": {"Si": 27, "Te": 73}, "density_g_per_cm3": 4.682, "youngs_modulus_gpa": 19.379, "mean_coordination": 2.62, "mean_bond_length_angstrom": 2.588, "formation_energy_ev_per_atom": 0.033, "bulk_modulus_gpa": 15.042, "shear_modulus_gpa": 7.539, "failures": [], "structure_from_the_learned_potential": {"cubic_cell_side_angstrom": 15.278, "positions_angstrom": {"Si": [[0.137, 1.956, 12.657], [11.546, 5.839, 5.529], [12.272, 13.831, 4.238], [1.293, 7.505, 2.627], [3.596, 9.363, 5.18], [1.355, 9.696, 11.971], [13.363, 9.656, 13.947], [5.759, 6.316, 9.312], [12.601, 8.876, 8.325], [13.862, 3.472, 11.807], [8.752, 1.77, 0.443], [11.315, 3.679, 13.694], [13.835, 6.221, 5.368], [13.44, 3.728, 7.915], [1.993, 2.069, 0.046], [8.22, 14.785, 11.777], [11.679, 11.549, 10.569], [14.132, 12.422, 3.903], [5.541, 13.08, 9.426], [7.943, 3.153, 14.008], [4.338, 3.826, 7.671], [8.826, 3.511, 4.453], [2.221, 10.918, 4.093], [11.371, 0.816, 6.277], [10.392, 9.684, 0.37], [11.938, 9.77, 12.078], [11.691, 11.345, 1.464]], "Te": [[7.378, 11.205, 4.983], [2.372, 3.094, 13.029], [11.077, 13.574, 6.442], [7.668, 14.845, 15.194], [5.966, 8.949, 4.383], [9.144, 11.231, 9.864], [1.467, 8.078, 10.087], [7.47, 2.481, 2.533], [10.725, 13.537, 2.243], [6.113, 13.353, 11.931], [3.489, 0.071, 0.343], [10.221, 7.829, 4.851], [11.264, 2.061, 0.417], [11.269, 5.102, 7.908], [14.238, 6.567, 2.923], [5.566, 3.798, 14.455], [7.188, 5.254, 5.261], [2.51, 3.578, 2.044], [7.511, 12.566, 2.478], [2.697, 7.003, 4.676], [7.839, 7.26, 8.207], [2.389, 2.257, 7.996], [12.567, 1.064, 4.056], [15.249, 13.623, 1.961], [9.699, 10.215, 13.272], [1.843, 12.452, 13.8], [0.618, 0.511, 3.582], [14.562, 8.092, 6.903], [2.902, 6.484, 11.797], [9.122, 14.502, 9.403], [10.438, 9.494, 7.092], [14.896, 4.018, 5.879], [3.387, 0.748, 3.078], [6.046, 5.554, 1.268], [14.967, 4.515, 9.783], [4.518, 7.617, 0.297], [0.245, 8.417, 13.834], [3.657, 0.421, 6.402], [10.989, 4.404, 3.52], [12.366, 7.72, 10.608], [11.99, 13.909, 11.201], [13.412, 5.08, 13.692], [12.904, 10.293, 3.414], [9.105, 1.926, 6.435], [6.544, 14.995, 8.144], [5.1, 11.612, 1.542], [3.831, 12.781, 3.852], [6.646, 9.626, 14.973], [3.789, 6.296, 7.72], [3.62, 10.558, 12.779], [5.479, 7.632, 11.465], [9.947, 14.149, 13.447], [3.017, 13.083, 9.453], [7.906, 2.02, 11.736], [13.448, 11.232, 8.785], [5.841, 3.832, 9.681], [12.21, 7.993, 0.194], [14.874, 1.269, 15.024], [1.901, 6.051, 0.624], [3.079, 15.138, 11.311], [0.339, 0.172, 10.895], [8.438, 8.676, 1.569], [6.124, 10.789, 8.454], [11.574, 2.477, 11.455], [5.392, 2.946, 5.548], [13.304, 12.01, 14.895], [8.532, 8.433, 10.637], [0.11, 11.865, 11.615], [1.444, 9.953, 1.881], [9.339, 5.231, 13.797], [3.518, 10.011, 7.662], [12.96, 1.266, 8.215], [0.5, 11.866, 5.74]]}}, "structure_relaxed_by_dft": {"cubic_cell_side_angstrom": 15.287, "positions_angstrom": {"Si": [[0.093, 2.028, 12.702], [11.525, 5.84, 5.55], [12.173, 13.841, 4.213], [1.212, 7.568, 2.664], [3.489, 9.489, 5.156], [1.443, 9.691, 11.925], [13.412, 9.675, 13.904], [5.833, 6.18, 9.336], [12.55, 8.87, 8.278], [13.875, 3.537, 11.784], [8.777, 1.764, 0.508], [11.27, 3.761, 13.667], [13.802, 6.252, 5.373], [13.463, 3.7, 7.925], [1.966, 2.092, 0.143], [8.35, 14.831, 11.893], [11.728, 11.501, 10.547], [14.018, 12.433, 3.881], [5.734, 13.067, 9.527], [7.898, 3.214, 14.176], [4.462, 3.786, 7.517], [8.93, 3.346, 4.469], [2.114, 11.011, 4.04], [11.348, 0.798, 6.35], [10.392, 9.682, 0.318], [11.995, 9.728, 12.043], [11.662, 11.367, 1.395]], "Te": [[7.318, 11.166, 5.058], [2.392, 3.067, 13.111], [10.966, 13.577, 6.413], [7.757, 14.82, 15.141], [5.854, 8.947, 4.475], [9.209, 11.236, 9.809], [1.643, 8.07, 10.049], [7.974, 1.584, 2.906], [10.72, 13.58, 2.146], [6.262, 13.346, 12.004], [3.452, 0.06, 0.48], [10.101, 7.752, 4.861], [11.262, 2.128, 0.353], [11.329, 5.115, 7.952], [14.191, 6.562, 2.927], [5.506, 3.787, 14.579], [7.257, 5.176, 5.037], [2.554, 3.592, 2.128], [7.476, 12.468, 2.496], [2.537, 7.117, 4.769], [7.852, 7.239, 8.218], [2.428, 2.236, 7.731], [12.426, 1.07, 4.064], [15.155, 13.671, 1.972], [9.738, 10.209, 13.223], [1.895, 12.447, 13.791], [0.439, 0.557, 3.6], [14.54, 8.139, 6.861], [2.903, 6.408, 11.842], [9.339, 14.551, 9.502], [10.378, 9.528, 7.035], [14.859, 4.026, 5.854], [3.273, 0.815, 3.126], [5.92, 5.606, 1.345], [15.031, 4.486, 9.756], [4.465, 7.651, 0.302], [0.324, 8.471, 13.837], [3.304, 15.123, 6.808], [10.995, 4.413, 3.506], [12.435, 7.693, 10.568], [12.042, 13.891, 11.207], [13.38, 5.154, 13.655], [12.811, 10.293, 3.367], [9.201, 2.1, 6.671], [6.819, 14.865, 8.161], [5.079, 11.566, 1.521], [3.748, 12.869, 3.787], [6.654, 9.62, 14.952], [3.77, 6.199, 7.826], [3.698, 10.61, 12.702], [5.517, 7.378, 11.564], [10.131, 14.128, 13.484], [3.169, 13.543, 9.319], [8.074, 2.083, 11.898], [13.487, 11.203, 8.754], [6.097, 3.638, 9.404], [12.247, 8.016, 0.142], [14.854, 1.332, 15.068], [1.847, 6.11, 0.686], [3.147, 0.331, 11.183], [0.37, 0.183, 10.987], [8.455, 8.589, 1.481], [5.818, 10.622, 8.715], [11.567, 2.548, 11.432], [5.249, 3.251, 5.191], [13.317, 12.031, 14.86], [8.579, 8.487, 10.604], [0.245, 11.893, 11.53], [1.316, 10.002, 1.86], [9.275, 5.291, 13.821], [3.285, 10.419, 7.531], [13.05, 1.216, 8.204], [0.389, 11.949, 5.706]]}}, "run_times": ["melt and quench on a learned NEP in LAMMPS, and an anneal on PET-MAD-S 1.6, 6 runs (100 atoms): 823 to 948 s each on 4 vCPUs (AMD EPYC).", "r²SCAN+rVV10 relaxation in VASP, 6 runs (100 atoms): 838 to 2,478 s each on 16 vCPUs (AMD EPYC, Intel Xeon).", "r²SCAN response to a field in VASP, with no result, 2 runs: 118 to 136 s each on 16 vCPUs (AMD EPYC).", "r²SCAN+rVV10 elastic constants in VASP, 6 runs (100 atoms): 855 to 1,557 s each on 16 vCPUs (AMD EPYC, Intel Xeon).", "HSE06 levels in VASP, 4 runs (100 atoms): 209 to 2,156 s each on 16 vCPUs (AMD EPYC).", "r²SCAN optical spectrum in VASP, 4 runs (100 atoms): 556 to 1,033 s each on 16 vCPUs (AMD EPYC, Intel Xeon).", "r²SCAN response to a field in VASP, 2 runs (100 atoms): 2,462 to 8,474 s each on 16 vCPUs (AMD EPYC).", "r²SCAN+rVV10 force constants in VASP (100 atoms): 828 s on 16 vCPUs (AMD EPYC)."]}